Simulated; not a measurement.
{"material": "amorphous Hf₆₇Ti₃₃ oxide", "family": "amorphous high-κ oxides", "design": {"base": "Hf", "second": "Ti", "second_percent": 33, "third": null, "third_percent": 0, "fourth": null, "fourth_percent": 0, "nitrogen": 0}, "nominal_atomic_percent": {"Hf": 22.33, "O": 66.67, "Ti": 11.0}, "method": "One cell of this glass, which learned potentials quenched from the melt and DFT then relaxed. One cell's values scatter about the glass's. Springs kept the hot anions from pairing. So fast a quench leaves more disorder than a real glass has, and the composition may really crystallise or unmix. VASP then calculated the cells in r²SCAN+rVV10 at one k-point, without spin. A cell counts as relaxed if no force is over 0.15 eV/Å. A learned potential proposes how the ions follow a strain or a field, and directions in which it slides are pinned. That can leave one cell's modulus a fifth too high. The moduli are Voigt's averages, an upper bound. Neighbours are counted within 1.32 times the cation's usual distance to its three nearest anions, and their means are over the cations. The mean bond length averages each kind of bond's median. The formation energy is from the elements' crystals and molecules, whose runs had their own cutoff and k-meshes, with no correction. The electrons' responses are plain r²SCAN's. The spectrum is of independent electrons on a finer mesh, with the empty bands raised by HSE06's shift. Tauc's line is fitted where α is 30,000 to 200,000 per cm, and no gap is given where it ends well below the cells' lowest transitions. The index is at 633 nm, from ε∞ in a finite field, with that spectrum's dispersion.", "check_against_measurements": {"summary": "Against measurements on dense films and bulk glasses of oxides and oxynitrides, this method's mean error, and its root-mean-square error in a change, were: density 1% low and 5% (45 cases); Young's modulus 18% low and 21% (29 cases); index 1% high and 3% (34 cases); dielectric constant κ 3% low and 37% (76 cases); Tauc gap 13% low and 23% (31 cases, and 1 with no value). Over amorphous materials of all sorts, they were 1% high and 2% for 50 bond lengths, and 1% high and 13% for 53 coordination numbers. No formation energy or thermal conductivity was compared.", "properties": {"density": {"bar": "met", "least_change_taken_as_resolved": "12%"}, "Young's modulus": {"bar": "missed, with an error in a change of 21% (23% among films), against a bar of 11% and 64% for predicting no change", "least_change_taken_as_resolved": "26%"}, "refractive index": {"bar": "missed, with an error in a change of 4.1% among films, against a bar of 3.5% and 19% for predicting no change", "least_change_taken_as_resolved": "7%"}, "dielectric constant κ": {"bar": "missed, with an error in a change of 37% (45% among films), against a bar of 15% and 90% for predicting no change", "least_change_taken_as_resolved": "57%"}, "Tauc gap": {"bar": "missed, with an error in a change of 23%, against a bar of 9% and 39% for predicting no change", "least_change_taken_as_resolved": "26%"}, "mean bond length": {"bar": "missed, with an error in a change of 2.7% among films, against a bar of 2% and 22% for predicting no change", "least_change_taken_as_resolved": "4%"}, "mean coordination number": {"bar": "missed, with an error in a change of 13% (15% among films), against a bar of 10% and 69% for predicting no change", "least_change_taken_as_resolved": "17%"}}}, "atoms_in_the_cell": {"Hf": 22, "O": 66, "Ti": 11}, "density_g_per_cm3": 8.027, "youngs_modulus_gpa": 160.572, "mean_coordination": 6.394, "mean_bond_length_angstrom": 2.064, "formation_energy_ev_per_atom": -3.601, "bulk_modulus_gpa": 128.217, "shear_modulus_gpa": 62.176, "failures": [], "structure_from_the_learned_potential": {"cubic_cell_side_angstrom": 10.47, "positions_angstrom": {"Hf": [[3.191, 7.18, 9.195], [10.214, 9.471, 1.183], [1.247, 2.601, 6.247], [6.73, 0.319, 5.387], [8.702, 10.273, 8.26], [1.588, 8.44, 3.719], [0.536, 6.24, 0.978], [10.004, 0.038, 5.057], [5.121, 1.348, 0.003], [4.781, 3.092, 4.98], [5.981, 5.641, 7.779], [10.142, 2.606, 1.514], [7.068, 4.529, 0.678], [3.283, 6.419, 5.361], [1.559, 0.678, 9.547], [4.63, 5.981, 1.94], [8.658, 7.004, 9.284], [1.466, 9.01, 7.052], [8.868, 7.479, 5.885], [7.287, 1.061, 2.277], [5.973, 8.527, 0.025], [3.355, 3.331, 8.481]], "O": [[4.359, 1.286, 1.855], [9.412, 6.811, 3.827], [6.753, 6.379, 9.897], [8.959, 3.685, 0.356], [3.113, 9.852, 3.417], [6.071, 7.8, 2.012], [8.262, 1.707, 8.833], [3.171, 2.002, 10.093], [0.216, 4.675, 2.46], [7.696, 8.833, 9.349], [2.215, 6.947, 7.257], [5.313, 9.183, 5.663], [7.311, 4.066, 8.726], [6.611, 2.459, 0.878], [5.091, 7.802, 8.333], [0.366, 2.379, 9.984], [1.169, 7.909, 1.829], [10.11, 7.786, 10.428], [1.669, 0.38, 5.566], [8.735, 4.45, 4.851], [6.47, 2.271, 4.05], [10.446, 0.056, 7.215], [4.78, 9.984, 9.531], [2.773, 8.44, 5.44], [2.059, 1.769, 7.908], [9.184, 0.82, 1.464], [2.537, 5.452, 1.675], [2.076, 9.014, 9.031], [4.181, 7.411, 0.441], [10.312, 5.927, 6.168], [7.685, 6.687, 7.325], [8.526, 8.638, 1.966], [10.222, 2.054, 4.87], [3.239, 1.818, 4.193], [1.613, 0.226, 1.081], [6.037, 3.836, 6.545], [4.146, 7.251, 3.669], [4.113, 5.286, 8.651], [1.585, 6.116, 9.72], [10.144, 10.28, 9.739], [0.226, 8.524, 5.36], [8.361, 9.502, 6.138], [3.394, 3.348, 6.42], [3.917, 4.613, 3.769], [6.652, 5.447, 2.438], [4.932, 1.213, 5.852], [8.772, 6.093, 1.095], [10.066, 3.029, 7.329], [9.742, 5.267, 8.953], [5.2, 2.354, 8.639], [5.023, 6.174, 6.12], [5.043, 4.572, 0.653], [0.284, 9.93, 3.25], [9.98, 7.859, 7.774], [8.336, 0.564, 4.059], [1.61, 6.381, 4.064], [6.442, 10.348, 0.822], [1.678, 2.638, 2.246], [7.186, 7.605, 4.429], [6.58, 0.154, 7.599], [6.089, 10.137, 3.477], [3.388, 10.05, 7.163], [1.36, 4.084, 4.791], [7.809, 1.883, 6.235], [1.63, 4.332, 7.743], [8.526, 2.841, 2.735]], "Ti": [[5.052, 9.544, 7.657], [5.665, 8.392, 3.877], [6.814, 2.561, 7.74], [3.492, 0.089, 5.225], [8.42, 2.73, 4.573], [0.696, 5.809, 7.85], [7.959, 7.037, 2.546], [2.131, 4.281, 3.018], [10.324, 5.276, 4.394], [2.773, 1.009, 2.453], [9.444, 3.233, 8.988]]}}, "structure_relaxed_by_dft": {"cubic_cell_side_angstrom": 10.445, "positions_angstrom": {"Hf": [[3.185, 7.164, 9.163], [10.192, 9.445, 1.17], [1.255, 2.594, 6.243], [6.721, 0.305, 5.369], [8.693, 10.236, 8.231], [1.599, 8.418, 3.701], [0.512, 6.212, 0.961], [9.995, 0.049, 5.025], [5.109, 1.35, 0.009], [4.769, 3.082, 4.968], [5.972, 5.626, 7.751], [10.123, 2.598, 1.509], [7.05, 4.517, 0.683], [3.253, 6.369, 5.36], [1.558, 0.672, 9.517], [4.6, 5.963, 1.931], [8.625, 7.003, 9.244], [1.454, 8.983, 7.025], [8.84, 7.473, 5.86], [7.275, 1.052, 2.27], [5.954, 8.504, 0.034], [3.352, 3.326, 8.483]], "O": [[4.348, 1.289, 1.861], [9.391, 6.798, 3.821], [6.735, 6.361, 9.866], [8.943, 3.688, 0.36], [3.134, 9.818, 3.403], [6.05, 7.778, 2.014], [8.253, 1.701, 8.81], [3.165, 2.004, 10.08], [0.203, 4.66, 2.461], [7.665, 8.826, 9.337], [2.2, 6.92, 7.235], [5.297, 9.156, 5.658], [7.293, 4.058, 8.717], [6.609, 2.451, 0.876], [5.089, 7.779, 8.32], [0.375, 2.384, 9.962], [1.141, 7.873, 1.83], [10.084, 7.767, 10.393], [1.672, 0.361, 5.539], [8.721, 4.453, 4.841], [6.453, 2.258, 4.044], [10.44, 0.077, 7.19], [4.754, 9.958, 9.517], [2.77, 8.405, 5.429], [2.081, 1.759, 7.886], [9.166, 0.819, 1.458], [2.512, 5.442, 1.664], [2.067, 8.989, 9.003], [4.164, 7.391, 0.438], [10.285, 5.929, 6.166], [7.669, 6.667, 7.3], [8.5, 8.625, 1.964], [10.21, 2.066, 4.857], [3.225, 1.812, 4.187], [1.623, 0.211, 1.066], [6.034, 3.826, 6.528], [4.11, 7.224, 3.654], [4.109, 5.283, 8.622], [1.586, 6.095, 9.692], [10.12, 10.259, 9.71], [0.226, 8.507, 5.332], [8.346, 9.492, 6.12], [3.397, 3.363, 6.405], [3.898, 4.592, 3.752], [6.617, 5.44, 2.438], [4.92, 1.202, 5.84], [8.733, 6.084, 1.103], [10.046, 3.048, 7.314], [9.715, 5.269, 8.951], [5.187, 2.347, 8.62], [5.011, 6.16, 6.087], [5.02, 4.542, 0.646], [0.32, 9.934, 3.228], [9.924, 7.89, 7.751], [8.325, 0.57, 4.041], [1.6, 6.359, 4.051], [6.415, 10.324, 0.826], [1.668, 2.627, 2.238], [7.165, 7.589, 4.431], [6.573, 0.162, 7.582], [6.077, 10.105, 3.473], [3.381, 10.014, 7.144], [1.372, 4.086, 4.797], [7.796, 1.874, 6.219], [1.637, 4.308, 7.724], [8.506, 2.844, 2.731]], "Ti": [[5.045, 9.524, 7.656], [5.629, 8.364, 3.871], [6.803, 2.549, 7.72], [3.492, 0.072, 5.22], [8.397, 2.735, 4.564], [0.694, 5.773, 7.836], [7.934, 7.022, 2.551], [2.122, 4.265, 3.009], [10.311, 5.27, 4.389], [2.761, 0.997, 2.456], [9.41, 3.231, 8.977]]}}, "run_times": ["melt and quench on the learned potential PET-MAD-S 1.6 (with VASP's single points, to correct its pressure), 6 runs (99 to 102 atoms): 4,919 to 9,639 s each on 4 vCPUs (AMD EPYC, Intel Xeon).", "r²SCAN+rVV10 relaxation in VASP, 6 runs (99 to 102 atoms): 336 to 1,054 s each on 16 vCPUs (AMD EPYC, Intel Xeon).", "r²SCAN response to a field in VASP, 4 runs (99 to 102 atoms): 1,313 to 2,227 s each on 16 vCPUs (AMD EPYC, Intel Xeon).", "r²SCAN+rVV10 force constants in VASP, 4 runs (99 to 102 atoms): 646 to 1,865 s each on 16 vCPUs (AMD EPYC, Intel Xeon).", "r²SCAN+rVV10 elastic constants in VASP, with no result: 1,605 s on 16 vCPUs (AMD EPYC).", "HSE06 levels in VASP, 4 runs (99 to 102 atoms): 171 to 482 s each on 16 vCPUs (AMD EPYC, Intel Xeon).", "r²SCAN optical spectrum in VASP, 4 runs (99 to 102 atoms): 770 to 988 s each on 16 vCPUs (AMD EPYC).", "r²SCAN+rVV10 elastic constants in VASP, 5 runs (99 to 102 atoms): 1,239 to 2,542 s each on 16 vCPUs (Intel Xeon)."]}